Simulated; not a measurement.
{"title": "On bare MgO(100), COCl₂ hands one Cl to one Mg atom, while the rest of it bonds to an O atom", "sort": "barrier of a ligand's transfer to an oxide", "process": "A model of a step in thermal atomic layer etching. Materials and reagents are varied systematically, so this pair needn't be a known or workable etch.", "equation": "O* + COCl₂ → O–COCl* + Cl*", "notation": "A star marks what is bound to the surface. Each gas is the one written molecule, though some would condense or form dimers, as those of Al and Ga do strongly.", "surface": "bare MgO(100). The reacting atom is one of the top Mg atoms, chosen for its low coordination. It starts with 5 O as neighbours. Only paths that hand the ligand to that atom were searched.", "series": [{"series": "On oxides, COCl₂ hands one Cl to a metal atom, while the rest of it bonds to an O atom", "what_changes": "the surface", "here": "bare MgO(100)"}, {"series": "On the (100) face of a rock-salt oxide, COCl₂ hands one Cl to a metal atom, while the rest of it bonds to an O atom", "what_changes": "the compound", "here": "MgO"}, {"series": "On bare MgO(100), a reagent hands one Cl to one Mg atom, while the rest of it bonds to an O atom", "what_changes": "the reagent", "here": "COCl₂"}, {"series": "On bare MgO(100), a compound of C hands one Cl to one Mg atom, while the rest of it bonds to an O atom", "what_changes": "the ligands that stay", "here": "COCl₂"}], "method": {"slab": "The slab was cut from the bulk crystal, with 3 planes, of which the lowest is held. Its back is bare and relaxed. For this record DFT relaxed all but the 32 held atoms of the slab's 96 (Mg₄₈O₄₈), in a periodic cell of 11.87 by 11.87 Å at 90° (1.41 nm²) that is 22.5 Å high.", "dft": "Plane-wave PAW DFT, with a cutoff of 540 eV (around which the plane waves fade out), the Γ point alone, Gaussian smearing of 0.02 eV and a dipole correction. Each gas is one molecule in a box, at the same cutoff. Structures were converged on r²SCAN+rVV10's own forces, to 0.03 eV/Å unless a doubt says otherwise, by our optimiser, in which a learned potential only chooses the next point. Each energy is then a single point with a search for lower electronic states, magnetic ones included. The values in HSE06-D3(BJ), rev-vdW-DF2, RPBE and ωB97M-V are such single points on r²SCAN+rVV10's structures, and not those methods' own minima or saddles. RPBE has no dispersion term, so can put a state that dispersion binds, as it does a large adsorbed molecule, far too high.", "search": "Paths were searched with the potential PET-MAD (PET-MAD-S 1.6, learned from r²SCAN without spin), with D3(BJ) added. From 16 choices of reacting atoms it relaxed 287 poses with the bonds half made, tried to climb from 11 of them to saddles, and drove the bonds from 30 other starts, and found 14 paths, repeats included. The choices were of these sorts: C goes to a bridging O of the same Mg atom; C goes to a bridging O that isn't bonded to that Mg atom. 4 of the lowest paths were then tried in the DFT run that was kept. A path, or another reaction altogether, may exist.", "zero_point_terms": "They are harmonic, from the vibrations of 14 atoms at and around the reacting bonds, with all the others held.", "warnings": "The optimiser's points go through the program's interface for dynamics, which can warn of a trajectory's energy whenever the search jumps to an unrelated structure. A real change of electronic state at a given structure shows against its single point, and is then listed as a doubt."}, "known_errors": ["This sort of step hasn't been checked against measurements on surfaces.", "A search with twice the effort and another seed led DFT to a highest saddle or a product over 0.1 eV lower in 8 of 28 repeated cases (by up to 1.19 eV), and to another sort of outcome in 3. On bare oxides alone, it found a lower one in 4 of 7. A finer k-mesh changed 14 cases' energies by 0.003 eV on average (0.4% of their mean size), and by at most 0.01.", "Molecules and crystals passed our check of the changes between like cases, against measured or tabulated enthalpies, which include the vibrations that these energies lack. r²SCAN+rVV10's mean errors, with their shares of the enthalpies' mean size, were 0.17 eV (5%) for 19 sublimations of halides, 0.10 eV (9%) for 13 gaseous dimers and adducts, 0.31 eV (33%) for 9 gas reactions that each exchange two to four F for Cl (half of it from InF₃ alone) and 0.33 eV (35%) for 4 reactions that form gaseous acetylacetonates. In the first two groups its values mostly lie above the enthalpies. On r²SCAN+rVV10's structures the four shares were 4, 8, 50 and 52% in HSE06-D3(BJ); 11, 10, 39 and 46% in rev-vdW-DF2; 43, 42, 41 and 53% in RPBE; 4, 5, 35 and 24% in ωB97M-V.", "Energies are electronic ones, extrapolated to no smearing, with no zero-point, thermal or entropy terms and no spin–orbit coupling. They hold for this slab and coverage, and the slab's size wasn't varied for this case.", "Products in which the halogen has also taken the site of one of the surface's O weren't sought, so the series leave out the few that turned up. "], "reacting_bonds": {"where_the_product's_search_began": "C goes to a bridging O of the same Mg atom", "bonds_to_form": ["Cl99–Mg74", "C97–O85"], "bonds_to_break": ["C97–Cl99"], "bonds_free_to_break_or_stay": ["O85–Mg74"]}, "outcome": "No path for this step was found, so the barrier is unknown. The search ended thus: “It reacted in another way first.” The product is the lowest that a separate search with the potential found, relaxed by DFT.", "values": [{"quantity": "barrier", "definition": "No path was found.", "eV": null}, {"quantity": "adsorption energy", "definition": "The energy of the adsorbed complex less that of the reactants apart. It's negative where the gas binds, before it reacts. Only places near the reacting sites were searched.", "eV": {"r²SCAN+rVV10": -0.52, "HSE06-D3(BJ)": -0.6, "rev-vdW-DF2": -0.37, "RPBE": 0.28, "ωB97M-V": -0.51}, "agreement": "The slab's 4 methods with dispersion agree on the sign, and span 0.23 eV, or 44% of r²SCAN+rVV10's value. RPBE, without dispersion, has the opposite sign to r²SCAN+rVV10.", "zero_point_term_to_add_eV": {"r²SCAN+rVV10": 0.01}}, {"quantity": "reaction energy", "definition": "The energy of the surface after the step less that of the reactants apart. It's negative where the step releases energy.", "eV": {"r²SCAN+rVV10": -1.54, "HSE06-D3(BJ)": -1.69, "rev-vdW-DF2": -1.22, "RPBE": -0.52, "ωB97M-V": -1.57}, "agreement": "The slab's 4 methods with dispersion agree on the sign, and span 0.47 eV, or 31% of r²SCAN+rVV10's value. RPBE, without dispersion, has the same sign as r²SCAN+rVV10.", "zero_point_term_to_add_eV": {"r²SCAN+rVV10": 0.05}}], "notes": ["DFT also converged a saddle of a proposed path, at -1.38 eV from the reactants apart, which isn't on the path that is given."], "states": {"about": "All of these are r²SCAN+rVV10's, unless a key names another method. An atom's number is its place in the cell, and a bonded neighbour is any atom within about 1.3 times the sum of the covalent radii, which at a saddle can be a mere contact. Energies count from the surface before the step, with any arriving gas far away. Stiff vibrations are the harmonic ones above 1300 cm⁻¹, of the atoms around the reacting bonds alone. A slab's gap and edges are those of the whole thin slab at its k-points, surface states and underside included, so they aren't the material's own. Where a molecule has no bound empty level, its LUMO is a state of its box. The dipole is the whole cell's, and is positive where its positive end is on top.", "in_order": [{"state": "the surface before the step", "is": "a minimum", "lengths_Å": {"O85–Mg74": 2.1}, "bonded_neighbours_Å": {"Mg74": "O58 2.08, O90 2.10, O89 2.10, O85 2.10, O86 2.10", "O85": "Mg73 2.10, Mg70 2.10, Mg69 2.10, Mg74 2.10, Mg37 2.12"}, "bader_charges_e": {"Mg74": 1.74, "O85": -1.74}, "gap_eV": {"r²SCAN+rVV10": 4.09, "HSE06-D3(BJ)": 4.89}, "band_edges_from_the_vacuum_eV": {"r²SCAN+rVV10": {"highest_filled": -5.45, "lowest_empty": -1.36}, "HSE06-D3(BJ)": {"highest_filled": -6.1, "lowest_empty": -1.22}}, "dipole_e_Å": 0.0}, {"state": "the arriving gas", "is": "a molecule of COCl₂", "lengths_Å": {"C97–Cl99": 1.74}, "stiff_vibrations_per_cm": [1856], "bonded_neighbours_Å": {"C97": "O98 1.18, Cl99 1.74, Cl100 1.74", "Cl99": "C97 1.74"}, "bader_charges_e": {"C97": 1.42, "Cl99": -0.14}, "homo_lumo_gap_eV": {"r²SCAN+rVV10": 5.43, "HSE06-D3(BJ)": 6.68}}, {"state": "the adsorbed complex", "is": "a minimum off the path, the lowest that was found with the gas whole, which may lie at another site", "energy_eV": -0.52, "lengths_Å": {"C97–Cl99": 1.74, "O98–Mg69": 2.41, "Cl99–Mg70": 3.11}, "stiff_vibrations_per_cm": [1811], "bonded_neighbours_Å": {"Mg69": "O84 2.08, O88 2.10, O81 2.10, O53 2.11, O85 2.13, O98 2.41", "Mg70": "O54 2.08, O82 2.09, O81 2.10, O86 2.10, O85 2.11", "C97": "O98 1.18, Cl100 1.74, Cl99 1.74", "O98": "C97 1.18, Mg69 2.41", "Cl99": "C97 1.74"}, "bader_charges_e": {"Mg69": 1.75, "Mg70": 1.74, "C97": 1.42, "O98": -1.19, "Cl99": -0.16, "sum over the atoms from the gas": -0.09}, "gap_eV": {"r²SCAN+rVV10": 2.44, "HSE06-D3(BJ)": 3.58}, "dipole_e_Å": 0.14, "other_bonds_since_the_reactants": "Mg69–O98 formed"}, {"state": "the surface after the step", "is": "a minimum", "energy_eV": -1.54, "lengths_Å": {"Cl99–Mg74": 2.36, "C97–O85": 1.32, "C97–Cl99": 2.92, "O85–Mg74": 2.4}, "stiff_vibrations_per_cm": [1724], "bonded_neighbours_Å": {"Mg74": "O90 1.99, O89 2.14, O86 2.14, O58 2.36, O85 2.40, Cl99 2.36", "O85": "C97 1.32, Mg73 2.20, Mg69 2.29, Mg74 2.40, Mg70 2.42", "C97": "O98 1.21, O85 1.32, Cl100 1.76, Mg70 2.57", "Cl99": "Mg74 2.36"}, "bader_charges_e": {"Mg74": 1.74, "O85": -1.43, "C97": 1.88, "Cl99": -0.85, "sum over the atoms from the gas": -0.43}, "gap_eV": {"r²SCAN+rVV10": 3.64, "HSE06-D3(BJ)": 4.33}, "band_edges_from_the_vacuum_eV": {"r²SCAN+rVV10": {"highest_filled": -6.16, "lowest_empty": -2.51}, "HSE06-D3(BJ)": {"highest_filled": -6.74, "lowest_empty": -2.41}}, "dipole_e_Å": -0.98, "other_bonds_since_the_reactants": "Mg70–C97 and Mg70–O98 formed, and Mg37–O85 parted"}]}, "structures": {"about": "Positions in Å of the reacting groups and the atoms that hold them, with the vacuum along +z. The minima and saddles are r²SCAN+rVV10's. The slab is periodic in its plane, so two bonded atoms may be printed a cell apart.", "the surface before the step": "Mg37 4.43 1.48 8.12; O58 5.91 2.96 8.12; Mg69 2.95 -0.01 10.20; Mg70 2.95 2.96 10.20; Mg73 5.91 -0.01 10.20; Mg74 5.91 2.96 10.20; O85 4.43 1.48 10.24; O86 4.43 4.44 10.24; O89 7.40 1.48 10.24; O90 7.40 4.44 10.24", "the surface after the step": "Mg37 4.44 1.50 8.01; O58 5.89 2.93 8.15; Mg69 2.84 -0.14 10.19; Mg70 2.84 3.10 10.33; Mg73 6.02 -0.09 10.27; Mg74 6.08 3.11 10.50; O85 4.45 1.36 10.80; O86 4.43 4.44 10.22; O89 7.39 1.45 10.20; O90 7.45 4.50 10.15; C97 4.03 1.58 12.03; O98 3.25 2.45 12.33; Cl99 6.37 3.14 12.84; Cl100 4.48 0.32 13.16"}, "run_times": ["search for a molecule's low forms with the learned potential OrbMol-v2 (4 atoms): 11 s on 8 vCPUs (AMD EPYC).", "search for the step's paths with the learned potential PET-MAD and D3(BJ), 2 runs (100 atoms): 2,199 to 4,579 s each on 16 vCPUs (AMD EPYC).", "r²SCAN+rVV10 relaxation, with the learned potential PET-MAD choosing the steps, 7 runs (96 to 100 atoms): 38 to 158 s each on 16 vCPUs (AMD EPYC, Intel Xeon).", "r²SCAN+rVV10 single point, with a search for lower electronic states, 7 runs (96 to 100 atoms): 74 to 108 s each on 16 vCPUs (AMD EPYC 9755, Intel Xeon, Intel Xeon 6975P-C).", "r²SCAN+rVV10 relaxation of a molecule in the DFT code, with the learned potential PET-MAD choosing the steps (4 atoms): 28 s on 8 vCPUs (Intel Xeon).", "r²SCAN+rVV10 single point of a molecule in the DFT code, with a search for lower electronic states (4 atoms): 31 s on 8 vCPUs (Intel Xeon).", "r²SCAN+rVV10 search for saddles and their ends in the DFT code, with the learned potential PET-MAD choosing the steps, 2 runs (100 atoms): 1,477 to 1,697 s each on 16 vCPUs (AMD EPYC, Intel Xeon).", "search for the lowest product with the learned potential PET-MAD and D3(BJ) (100 atoms): 328 s on 16 vCPUs (AMD EPYC).", "rev-vdW-DF2 single point of a molecule in the DFT code, with a search for lower electronic states (4 atoms): 19 s on 8 vCPUs (AMD EPYC).", "RPBE single point of a molecule in the DFT code, with a search for lower electronic states (4 atoms): 8 s on 8 vCPUs (AMD EPYC).", "HSE06-D3(BJ) single point of a molecule in the DFT code, with a search for lower electronic states (4 atoms): 23 s on 8 vCPUs (AMD EPYC).", "ωB97M-V single point of a molecule in the DFT code, with a search for lower electronic states (4 atoms): 36 s on 8 vCPUs (AMD EPYC).", "rev-vdW-DF2 single point, with a search for lower electronic states, 4 runs (96 to 100 atoms): 32 to 158 s each on 16 vCPUs (AMD EPYC, Intel Xeon).", "RPBE single point, with a search for lower electronic states, 4 runs (96 to 100 atoms): 23 to 59 s each on 16 vCPUs (AMD EPYC, Intel Xeon).", "HSE06-D3(BJ) single point, with a search for lower electronic states (96 atoms): 195 s on 16 vCPUs (AMD EPYC).", "ωB97M-V single point, with a search for lower electronic states (96 atoms): 357 s on 16 vCPUs (AMD EPYC).", "HSE06-D3(BJ) single point, with a search for lower electronic states, 3 runs (100 atoms): 13 to 27 s each on one H100.", "ωB97M-V single point, with a search for lower electronic states, 3 runs (100 atoms): 23 to 27 s each on one H100.", "r²SCAN+rVV10 force constants by finite differences in the DFT code, 4 runs (96 to 100 atoms): 422 to 3,585 s each on 16 vCPUs (AMD EPYC, Intel Xeon).", "r²SCAN+rVV10 force constants by finite differences in the DFT code (4 atoms): 76 s on 8 vCPUs (AMD EPYC)."]}